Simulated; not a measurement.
{"series": "on α-cristobalite SiO₂(101) with 4.9 single silanols per nm²: first M(iPr-amd)₂ binds at O–H and loses iPr-amd as HiPr-amd; and in this step H₂ replaces the grafted group's iPr-amd with H, releasing HiPr-amd", "what_changes": "the central atom M", "about": "These values are gathered from the members' own records, and the series may have further members that aren't given here. A pair of members is compared in the methods that have both. The methods disagree on it if two put it in opposite orders, each by more than any stated margin, and it's otherwise too close to tell if one is within that margin. Signs are counted likewise. A percentage is null where the mean size is within the margin. Agreement between methods doesn't show that they're right.", "quantities": [{"quantity": "the barrier from the lowest earlier minimum on the surface to the saddle, in eV", "methods_and_checks": ["Plane-wave PAW DFT on slabs in the DFT code, with no zero-point terms. A learned potential proposed the structures, r²SCAN+rVV10 converged them, and any other method is a single point on those. This sort of step missed our check against measurements. Against 4 measured apparent activation energies, of silanes with silica's OH and of water with Al–CH₃, with zero-point terms added, r²SCAN+rVV10 was off by 0.27 eV on average (31% of their mean size), and too low in 2. On the same structures the error was 0.26 eV (30%) in HSE06-D3(BJ), 0.28 eV (33%) in rev-vdW-DF2, 0.48 eV (56%) in RPBE. Of 5 differences over 0.3 eV between those cases, r²SCAN+rVV10 had the right sign in 3, and was off by 0.45 eV (55%) on average. One reference was measured in supercritical CO₂, and one is our slope through two measured rates. No barrier of a metal precursor, or on a nitride, was checked. As a rough test of energies, one molecule's ligand exchanges in r²SCAN+rVV10 released this share of a whole cycle's measured heat, which includes the film's condensation: 72% for Al₂O₃. RPBE has no dispersion term, so can put a state that dispersion binds, as it does a large adsorbed molecule, far too high. The methods' agreement is therefore also counted without it."], "members": [{"member": "Co", "note": "Its own record lists a doubt. Its path was built on a form of the surface that lies above the prepared one, by 0.41 eV in r²SCAN+rVV10.", "r²SCAN+rVV10": 0.46, "HSE06-D3(BJ)": 0.58, "rev-vdW-DF2": 0.5, "RPBE": 0.6, "ωB97M-V": 0.7}, {"member": "Fe", "note": "Its own record lists a doubt.", "r²SCAN+rVV10": 0.67, "HSE06-D3(BJ)": 0.71, "rev-vdW-DF2": 0.64, "RPBE": 0.44, "ωB97M-V": 0.83}, {"member": "Mn", "note": "Its own record lists a doubt.", "r²SCAN+rVV10": 1.04, "HSE06-D3(BJ)": 1.03, "rev-vdW-DF2": 0.95, "RPBE": 0.92, "ωB97M-V": 1.2}, {"member": "Ni", "note": "Its own record lists a doubt. Its saddle is very loose, or another motion's.", "HSE06-D3(BJ)": 1.02, "rev-vdW-DF2": 0.37, "RPBE": 0.62, "ωB97M-V": 1.05}]}, {"quantity": "the largest rise on the whole way from the reactants to the products, any desorption included, in eV", "methods_and_checks": ["Plane-wave PAW DFT on slabs in the DFT code, with no zero-point terms. A learned potential proposed the structures, r²SCAN+rVV10 converged them, and any other method is a single point on those. This sort of step missed our check against measurements. Against 4 measured apparent activation energies, of silanes with silica's OH and of water with Al–CH₃, with zero-point terms added, r²SCAN+rVV10 was off by 0.27 eV on average (31% of their mean size), and too low in 2. On the same structures the error was 0.26 eV (30%) in HSE06-D3(BJ), 0.28 eV (33%) in rev-vdW-DF2, 0.48 eV (56%) in RPBE. Of 5 differences over 0.3 eV between those cases, r²SCAN+rVV10 had the right sign in 3, and was off by 0.45 eV (55%) on average. One reference was measured in supercritical CO₂, and one is our slope through two measured rates. No barrier of a metal precursor, or on a nitride, was checked. As a rough test of energies, one molecule's ligand exchanges in r²SCAN+rVV10 released this share of a whole cycle's measured heat, which includes the film's condensation: 72% for Al₂O₃. RPBE has no dispersion term, so can put a state that dispersion binds, as it does a large adsorbed molecule, far too high. The methods' agreement is therefore also counted without it."], "members": [{"member": "Co", "note": "Its own record lists a doubt. Its path was built on a form of the surface that lies above the prepared one, by 0.41 eV in r²SCAN+rVV10.", "r²SCAN+rVV10": 1.86, "HSE06-D3(BJ)": 1.74, "rev-vdW-DF2": 1.7, "RPBE": 0.66, "ωB97M-V": 1.81}, {"member": "Fe", "note": "Its own record lists a doubt.", "r²SCAN+rVV10": 1.69, "HSE06-D3(BJ)": 1.68, "rev-vdW-DF2": 1.57, "RPBE": 0.57, "ωB97M-V": 1.69}, {"member": "Mn", "note": "Its own record lists a doubt.", "r²SCAN+rVV10": 1.6, "HSE06-D3(BJ)": 1.55, "rev-vdW-DF2": 1.51, "RPBE": 0.96, "ωB97M-V": 1.57}, {"member": "Ni", "note": "Its own record lists a doubt. ", "r²SCAN+rVV10": 1.94, "HSE06-D3(BJ)": 1.6, "rev-vdW-DF2": 2.35, "RPBE": 1.02, "ωB97M-V": 1.65}], "agreement": {"margin": 0.03, "all methods but RPBE": {"on_each_member's_sign": {"agree": 4, "disagree": 0}, "on_each_pair's_order": {"agree": 4, "disagree": 2}}, "all methods": {"on_each_member's_sign": {"agree": 4, "disagree": 0}, "on_each_pair's_order": {"agree": 2, "disagree": 4}}, "HSE06-D3(BJ) against r²SCAN+rVV10": {"on_each_member's_sign": {"agree": 4, "disagree": 0}, "on_each_pair's_order": {"agree": 4, "disagree": 2}, "mean_difference": -0.13, "mean_absolute_difference_as_percent_of_the_mean_size": 7.3, "mean_absolute_difference_in_changes_between_members_as_percent_of_their_mean_size": 89.1}, "rev-vdW-DF2 against r²SCAN+rVV10": {"on_each_member's_sign": {"agree": 4, "disagree": 0}, "on_each_pair's_order": {"agree": 6, "disagree": 0}, "mean_difference": 0.01, "mean_absolute_difference_as_percent_of_the_mean_size": 11.0, "mean_absolute_difference_in_changes_between_members_as_percent_of_their_mean_size": 146.2}, "ωB97M-V against r²SCAN+rVV10": {"on_each_member's_sign": {"agree": 4, "disagree": 0}, "on_each_pair's_order": {"agree": 4, "disagree": 2}, "mean_difference": -0.0925, "mean_absolute_difference_as_percent_of_the_mean_size": 5.2, "mean_absolute_difference_in_changes_between_members_as_percent_of_their_mean_size": 74.8}, "RPBE against r²SCAN+rVV10": {"on_each_member's_sign": {"agree": 4, "disagree": 0}, "on_each_pair's_order": {"agree": 4, "disagree": 2}, "mean_difference": -0.97, "mean_absolute_difference_as_percent_of_the_mean_size": 54.7, "mean_absolute_difference_in_changes_between_members_as_percent_of_their_mean_size": 158.0}}}, {"quantity": "the saddle's energy from the gas, in eV", "methods_and_checks": ["Plane-wave PAW DFT on slabs in the DFT code, with no zero-point terms. A learned potential proposed the structures, r²SCAN+rVV10 converged them, and any other method is a single point on those. This sort of step missed our check against measurements. Against 4 measured apparent activation energies, of silanes with silica's OH and of water with Al–CH₃, with zero-point terms added, r²SCAN+rVV10 was off by 0.27 eV on average (31% of their mean size), and too low in 2. On the same structures the error was 0.26 eV (30%) in HSE06-D3(BJ), 0.28 eV (33%) in rev-vdW-DF2, 0.48 eV (56%) in RPBE. Of 5 differences over 0.3 eV between those cases, r²SCAN+rVV10 had the right sign in 3, and was off by 0.45 eV (55%) on average. One reference was measured in supercritical CO₂, and one is our slope through two measured rates. No barrier of a metal precursor, or on a nitride, was checked. As a rough test of energies, one molecule's ligand exchanges in r²SCAN+rVV10 released this share of a whole cycle's measured heat, which includes the film's condensation: 72% for Al₂O₃. RPBE has no dispersion term, so can put a state that dispersion binds, as it does a large adsorbed molecule, far too high. The methods' agreement is therefore also counted without it."], "members": [{"member": "Co", "note": "Its own record lists a doubt. Its path was built on a form of the surface that lies above the prepared one, by 0.41 eV in r²SCAN+rVV10.", "r²SCAN+rVV10": 0.41, "HSE06-D3(BJ)": 0.5, "rev-vdW-DF2": 0.44, "RPBE": 0.66, "ωB97M-V": 0.62}, {"member": "Fe", "note": "Its own record lists a doubt.", "r²SCAN+rVV10": 0.59, "HSE06-D3(BJ)": 0.61, "rev-vdW-DF2": 0.57, "RPBE": 0.48, "ωB97M-V": 0.74}, {"member": "Mn", "note": "Its own record lists a doubt.", "r²SCAN+rVV10": 0.96, "HSE06-D3(BJ)": 0.93, "rev-vdW-DF2": 0.9, "RPBE": 0.96, "ωB97M-V": 1.09}, {"member": "Ni", "note": "Its own record lists a doubt. Its saddle is very loose, or another motion's.", "HSE06-D3(BJ)": 0.95, "rev-vdW-DF2": 0.31, "RPBE": 0.7, "ωB97M-V": 0.97}]}, {"quantity": "the adsorption energy, in eV", "methods_and_checks": ["Plane-wave PAW DFT on slabs in the DFT code, with no zero-point terms. A learned potential proposed the structures, r²SCAN+rVV10 converged them, and any other method is a single point on those. This sort of step missed our check against measurements. Against 4 measured apparent activation energies, of silanes with silica's OH and of water with Al–CH₃, with zero-point terms added, r²SCAN+rVV10 was off by 0.27 eV on average (31% of their mean size), and too low in 2. On the same structures the error was 0.26 eV (30%) in HSE06-D3(BJ), 0.28 eV (33%) in rev-vdW-DF2, 0.48 eV (56%) in RPBE. Of 5 differences over 0.3 eV between those cases, r²SCAN+rVV10 had the right sign in 3, and was off by 0.45 eV (55%) on average. One reference was measured in supercritical CO₂, and one is our slope through two measured rates. No barrier of a metal precursor, or on a nitride, was checked. As a rough test of energies, one molecule's ligand exchanges in r²SCAN+rVV10 released this share of a whole cycle's measured heat, which includes the film's condensation: 72% for Al₂O₃. RPBE has no dispersion term, so can put a state that dispersion binds, as it does a large adsorbed molecule, far too high. The methods' agreement is therefore also counted without it."], "members": [{"member": "Co", "note": "Its own record lists a doubt. Its path was built on a form of the surface that lies above the prepared one, by 0.41 eV in r²SCAN+rVV10.", "r²SCAN+rVV10": -0.06, "HSE06-D3(BJ)": -0.08, "rev-vdW-DF2": -0.06, "RPBE": 0.06, "ωB97M-V": -0.08}, {"member": "Fe", "note": "Its own record lists a doubt.", "r²SCAN+rVV10": -0.08, "HSE06-D3(BJ)": -0.1, "rev-vdW-DF2": -0.08, "RPBE": 0.04, "ωB97M-V": -0.09}, {"member": "Mn", "note": "Its own record lists a doubt.", "r²SCAN+rVV10": -0.08, "HSE06-D3(BJ)": -0.1, "rev-vdW-DF2": -0.05, "RPBE": 0.04, "ωB97M-V": -0.1}, {"member": "Ni", "note": "Its own record lists a doubt. ", "r²SCAN+rVV10": -0.07, "HSE06-D3(BJ)": -0.07, "rev-vdW-DF2": -0.06, "RPBE": 0.08, "ωB97M-V": -0.09}], "agreement": {"margin": 0.03, "all methods but RPBE": {"on_each_member's_sign": {"agree": 4, "disagree": 0}, "on_each_pair's_order": {"agree": 0, "disagree": 0, "too_close_to_tell": 6}}, "all methods": {"on_each_member's_sign": {"agree": 0, "disagree": 4}, "on_each_pair's_order": {"agree": 0, "disagree": 0, "too_close_to_tell": 6}}, "HSE06-D3(BJ) against r²SCAN+rVV10": {"on_each_member's_sign": {"agree": 4, "disagree": 0}, "on_each_pair's_order": {"agree": 0, "disagree": 0, "too_close_to_tell": 6}, "mean_difference": -0.015, "mean_absolute_difference_as_percent_of_the_mean_size": 20.7, "mean_absolute_difference_in_changes_between_members_as_percent_of_their_mean_size": null}, "rev-vdW-DF2 against r²SCAN+rVV10": {"on_each_member's_sign": {"agree": 4, "disagree": 0}, "on_each_pair's_order": {"agree": 0, "disagree": 0, "too_close_to_tell": 6}, "mean_difference": 0.01, "mean_absolute_difference_as_percent_of_the_mean_size": 13.8, "mean_absolute_difference_in_changes_between_members_as_percent_of_their_mean_size": null}, "ωB97M-V against r²SCAN+rVV10": {"on_each_member's_sign": {"agree": 4, "disagree": 0}, "on_each_pair's_order": {"agree": 0, "disagree": 0, "too_close_to_tell": 6}, "mean_difference": -0.0175, "mean_absolute_difference_as_percent_of_the_mean_size": 24.1, "mean_absolute_difference_in_changes_between_members_as_percent_of_their_mean_size": null}, "RPBE against r²SCAN+rVV10": {"on_each_member's_sign": {"agree": 0, "disagree": 4}, "on_each_pair's_order": {"agree": 0, "disagree": 0, "too_close_to_tell": 6}, "mean_difference": 0.128, "mean_absolute_difference_as_percent_of_the_mean_size": 175.9, "mean_absolute_difference_in_changes_between_members_as_percent_of_their_mean_size": null}}}, {"quantity": "the reaction energy, in eV", "methods_and_checks": ["Plane-wave PAW DFT on slabs in the DFT code, with no zero-point terms. A learned potential proposed the structures, r²SCAN+rVV10 converged them, and any other method is a single point on those. This sort of step missed our check against measurements. Against 4 measured apparent activation energies, of silanes with silica's OH and of water with Al–CH₃, with zero-point terms added, r²SCAN+rVV10 was off by 0.27 eV on average (31% of their mean size), and too low in 2. On the same structures the error was 0.26 eV (30%) in HSE06-D3(BJ), 0.28 eV (33%) in rev-vdW-DF2, 0.48 eV (56%) in RPBE. Of 5 differences over 0.3 eV between those cases, r²SCAN+rVV10 had the right sign in 3, and was off by 0.45 eV (55%) on average. One reference was measured in supercritical CO₂, and one is our slope through two measured rates. No barrier of a metal precursor, or on a nitride, was checked. As a rough test of energies, one molecule's ligand exchanges in r²SCAN+rVV10 released this share of a whole cycle's measured heat, which includes the film's condensation: 72% for Al₂O₃. RPBE has no dispersion term, so can put a state that dispersion binds, as it does a large adsorbed molecule, far too high. The methods' agreement is therefore also counted without it."], "members": [{"member": "Co", "note": "Its own record lists a doubt. Its path was built on a form of the surface that lies above the prepared one, by 0.41 eV in r²SCAN+rVV10.", "r²SCAN+rVV10": 1.47, "HSE06-D3(BJ)": 1.43, "rev-vdW-DF2": 1.38, "RPBE": 0.43, "ωB97M-V": 1.48}, {"member": "Fe", "note": "Its own record lists a doubt.", "r²SCAN+rVV10": 1.42, "HSE06-D3(BJ)": 1.37, "rev-vdW-DF2": 1.35, "RPBE": 0.42, "ωB97M-V": 1.41}, {"member": "Mn", "note": "Its own record lists a doubt.", "r²SCAN+rVV10": 1.52, "HSE06-D3(BJ)": 1.45, "rev-vdW-DF2": 1.46, "RPBE": 0.55, "ωB97M-V": 1.46}, {"member": "Ni", "note": "Its own record lists a doubt. ", "r²SCAN+rVV10": 1.55, "HSE06-D3(BJ)": 1.46, "rev-vdW-DF2": 1.32, "RPBE": 0.35, "ωB97M-V": 1.48}], "agreement": {"margin": 0.03, "all methods but RPBE": {"on_each_member's_sign": {"agree": 4, "disagree": 0}, "on_each_pair's_order": {"agree": 1, "disagree": 1, "too_close_to_tell": 4}}, "all methods": {"on_each_member's_sign": {"agree": 4, "disagree": 0}, "on_each_pair's_order": {"agree": 1, "disagree": 2, "too_close_to_tell": 3}}, "HSE06-D3(BJ) against r²SCAN+rVV10": {"on_each_member's_sign": {"agree": 4, "disagree": 0}, "on_each_pair's_order": {"agree": 3, "disagree": 0, "too_close_to_tell": 3}, "mean_difference": -0.0625, "mean_absolute_difference_as_percent_of_the_mean_size": 4.2, "mean_absolute_difference_in_changes_between_members_as_percent_of_their_mean_size": 38.6}, "rev-vdW-DF2 against r²SCAN+rVV10": {"on_each_member's_sign": {"agree": 4, "disagree": 0}, "on_each_pair's_order": {"agree": 2, "disagree": 1, "too_close_to_tell": 3}, "mean_difference": -0.112, "mean_absolute_difference_as_percent_of_the_mean_size": 7.6, "mean_absolute_difference_in_changes_between_members_as_percent_of_their_mean_size": 120.5}, "ωB97M-V against r²SCAN+rVV10": {"on_each_member's_sign": {"agree": 4, "disagree": 0}, "on_each_pair's_order": {"agree": 3, "disagree": 0, "too_close_to_tell": 3}, "mean_difference": -0.0325, "mean_absolute_difference_as_percent_of_the_mean_size": 2.5, "mean_absolute_difference_in_changes_between_members_as_percent_of_their_mean_size": 65.9}, "RPBE against r²SCAN+rVV10": {"on_each_member's_sign": {"agree": 4, "disagree": 0}, "on_each_pair's_order": {"agree": 2, "disagree": 2, "too_close_to_tell": 2}, "mean_difference": -1.05, "mean_absolute_difference_as_percent_of_the_mean_size": 70.6, "mean_absolute_difference_in_changes_between_members_as_percent_of_their_mean_size": 165.9}}}]}